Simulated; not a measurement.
{"formula": "Pd5GeP", "space_group": "P4/mmm", "property": "relaxed structure and formation energy", "method": {"name": "r²SCAN", "program": "dft", "known_error": "On alloys and other crystals with few anions or none in our tests, it missed measured formation enthalpies by 0.05 eV per atom and volumes by 1.5% on average. Its competing phases and elements may have used any of our builds. Put on one zero, their energies agreed within 0.13 meV per atom in nine of ten, but about one magnetic run in fifty ended in another state."}, "notes": ["A learned potential took the relaxation's first steps, and DFT finished it. No distortion of lower symmetry was looked for, except any that an order of spins or orbitals brings, so the crystal may be unstable against one.", "The hull is built from a list of measured and predicted phases of these elements, in the same method. Most of those were relaxed by a learned potential and then loosely by DFT, which in a few left the potential's cell as it was.", "In our tests the cohesive energies of 22 transition metals missed by 0.4 eV per atom on average, and a compound carries its elements' errors in proportion.", "The states at the Fermi level are averaged over about 0.1 eV.", "A label such as Pd1 counts that element's sites, in the structure's order.", "The formation energy is relative to fcc Pd (ferromagnetic in r²SCAN, unlike the real metal; the moments lower that metal by about 10 meV per Pd atom), diamond Ge and black P (measured enthalpies usually start from red P or else from white P, which lies higher).", "Our list of phases has no other structure of this formula, so none was compared."], "structure": {"cell": {"a": 3.899, "c": 6.858}, "sites": [["Pd", "1a", 0, 0, 0], ["Pd", "4i", 0, 0.5, 0.293], ["Ge", "1c", 0.5, 0.5, 0], ["P", "1b", 0, 0, 0.5]], "relaxed_in": "r²SCAN", "before_relaxation": {"source": "a calculated one from the Alexandria database", "space_group": "P4/mmm", "cell": {"a": 3.926, "c": 6.945}, "sites": [["Pd", "1a", 0, 0, 0], ["Pd", "4i", 0, 0.5, 0.2941], ["Ge", "1c", 0.5, 0.5, 0], ["P", "1b", 0, 0, 0.5]]}}, "values": {"formation_energy_eV_per_atom": -0.456, "energy_above_hull_meV_per_atom": 58, "cohesive_energy_eV_per_atom": 4.42, "band_gap_eV": 0.0, "states_at_fermi_level_per_eV_per_atom": 0.41, "unenhanced_sommerfeld_coefficient_mJ_per_K2_per_mol_of_atoms": 0.97, "density_g_per_cm3": 10.13, "volume_Å3_per_atom": 14.89, "magnetic_order": "none", "dimensions_of_bonding": 3, "is_polar": false, "nearest_neighbours_Å": {"Pd–P": 2.41, "Pd–Ge": 2.76}, "neighbours": {"Pd1": "4 Ge at 2.76 Å and 8 Pd at 2.80 Å [cuboctahedron]", "Pd2": "2 P at 2.41 Å (108° apart), 7 Pd (4 at 2.76, 2 at 2.80 and 1 at 2.84 Å) and 2 Ge at 2.80 Å", "Ge": "12 Pd (4 at 2.76 and 8 at 2.80 Å) [cuboctahedron]", "P": "8 Pd at 2.41 Å [PPd₈ cube]"}, "shortest_distances_of_other_pairs_Å": {"Ge–Ge": 3.9}, "lowest_mixture_of_other_formulas": [{"formula": "Pd3P", "space_group": "Pnma", "share_of_atoms": 0.571, "formation_energy_eV_per_atom": -0.509, "structure_is_from": "the Materials Project"}, {"formula": "Pd2Ge", "space_group": "P-62m", "share_of_atoms": 0.429, "formation_energy_eV_per_atom": -0.522, "structure_is_from": "the Materials Project"}], "energy_above_that_mixture_meV_per_atom": 58}, "notes_on_the_results": {"notes": ["The relaxed crystal is itself among the listed phases, one built by analogy with a form of Pd₅SnP.", "No lower state came from starting with parallel spins."]}, "run_times": {"relaxation_and_ground_state": ["The learned potential PET-MAD, first guess at the structure, which DFT may not use (7 atoms): 14 s on 4 vCPUs (AMD EPYC).", "r²SCAN single point, 5 runs (7 atoms): from 9 s (294 k-points, light settings) to 14 s (810 k-points) on 4 vCPUs (AMD EPYC), summing to 60 s.", "r²SCAN relaxation (7 atoms, 384 k-points, 6 steps): 17 s on 4 vCPUs (AMD EPYC).", "r²SCAN single point with band energies (7 atoms, 392 k-points, bands at 205 k-points): 19 s on 4 vCPUs (AMD EPYC).", "Together these used 7.3 vCPU-minutes."]}}